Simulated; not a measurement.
{"material": "amorphous SiO₂/largely crystalline HfO₂ with an oxide layer of 50% Ce and 50% Ga", "family": "dipole layers between amorphous silica and largely crystalline hafnia", "design": {"dopant": "Ce", "codopant": "Ga", "share": 50}, "added_cations_1e14_per_cm2": {"Ce": 3.63, "Ga": 3.63}, "method": "Learned potentials made this structure. NEP89 quenched the two films, and PET-MAD relaxed them, and then, with every mass set to 25 u, melted the middle of the stack at 5000 K, held it at 3200 K for 4.5 ps, cooled it to 1400 K in 9 ps and then to 100 K, and relaxed it. r²SCAN at 500 eV (PAW, Γ point, dipole correction) then relaxed it for up to 12 steps, towards 0.12 eV/Å. Atoms tagged 0 stayed where the potentials put them, and those tagged 2 moved as one body. The undoped stacks' and crystalline oxides' values were calculated beforehand in the DFT code, with the same PAW files. A threshold shift is the vacuum step of a blank, which is the same stack with a layer of HfO₂, less this stack's.", "check_against_measurements": "This method missed its check: for six elements, differences between mean shifts were 0.32 V off, where 0.25 was allowed and predicting no change gives 0.44. That supports a large change's direction, and not its size. The other quantities are unchecked. No measured shift was compared for Ce. No measured shift was compared for Ga.", "limits": "There is no silicon channel, gate metal or fixed charge, and the layer was put at the interface by hand. The potentials have no explicit long-range electrostatics. PET-MAD's energies favour large dipoles more than r²SCAN's do, so it probably exaggerates differences between layers. The slab's free faces can set its gap. The melt's height is fixed by an assumed volume for each oxide, which the added thickness mostly repeats.", "note": "This is one small glass. Its step scatters from glass to glass by 0.6 to 1.2 V, depending on the layer, so only the mean of many is a prediction. A state's shares are as the DFT code divides it among the atoms, and another division would give other shares.", "zero_of_the_shifts": "The blank only adds HfO₂ to HfO₂, which should shift nothing, yet its vacuum step lies 0.26 ± 0.05 V from that of the stack with no layer, for an unknown cause. So the zero of these shifts is unsure by about that much, and those from the blank were mostly more negative than the measured ones. This layer's mean shift is negative from the blank and positive from the stack with no layer, so the calculation doesn't show which way it moves a threshold.", "threshold_shift_of_all_cells_V": {"mean": -0.253, "standard_error": 0.059, "cells": 126, "mean_from_the_stack_with_no_layer": 0.024}, "r2SCAN": {"vacuum_step_hafnia_less_silica_eV": -0.517, "slab_gap_eV": 0.661, "highest_filled_state_shares": {"Si": 0.0, "O": 0.95, "Hf": 0.05, "Ce": 0.0, "Ga": 0.0}, "lowest_empty_state_shares": {"Si": 0.0, "O": 0.03, "Hf": 0.0, "Ce": 0.97, "Ga": 0.0}, "threshold_shift_V": -1.316, "largest_force_left_eV_per_angstrom": 0.08, "dopants": {"Ce": {"effective_coordination_number": 4.07, "oxygen_bond_angstrom": 2.164, "share_of_its_oxygens_on_Si": 0.76, "share_of_its_oxygens_on_Hf": 0.35}, "Ga": {"effective_coordination_number": 3.97, "oxygen_bond_angstrom": 1.851, "share_of_its_oxygens_on_Si": 0.67, "share_of_its_oxygens_on_Hf": 0.47}}, "Si_O_Si_bridges": 37, "oxygens_on_one_Si": 23, "O_O_bonds": 0}, "structure_from_the_learned_potentials": {"cell_angstrom": [10.5, 10.5, 29.0], "elements": "Si O O O O Si O Si O O O O O O O O Si O O O O Si Si O Si Si Si Si O O O O O O O O O Si O O O Si Si O O O Si O Si Si Si Si O O Si O O O O O O O Si Si O O Si Si O Si O O Hf O O O Hf O O Hf O Hf Hf Hf O O O Hf Hf Hf O O O O O O O O O O O Hf O Hf Hf O O O Hf Hf O Hf O Hf O O O O O Hf Hf O O O O O Hf O O O O Hf Hf O Hf O O O O O O O Hf Hf Ce O O Ga O Ga Ga O O Ce O Ga O Ce O O O Ce O O O O", "tags": "1111100110011010000000000111011101111111110010011001101101101011000000012121111111212112121212121221222211211111112122222122211122122111222212221111111111111111111111", "positions_angstrom": [[1.426, 9.259, 11.312], [1.285, 5.947, 16.412], [8.159, 0.046, 12.713], [1.706, 7.853, 10.611], [4.093, 0.166, 10.226], [8.188, 0.898, 6.728], [1.486, 5.811, 5.08], [3.155, 9.573, 13.837], [1.676, 5.551, 9.617], [5.612, 6.841, 7.076], [10.018, 4.666, 8.339], [3.731, 1.785, 12.366], [4.842, 4.225, 14.04], [2.063, 1.444, 7.7], [8.568, 7.937, 13.374], [3.98, 1.221, 5.751], [5.26, 0.381, 6.322], [0.76, 6.857, 7.395], [5.217, 0.581, 7.922], [10.128, 4.132, 5.832], [8.543, 2.496, 7.055], [6.962, 6.324, 7.875], [1.515, 7.2, 5.989], [6.756, 0.891, 5.916], [4.861, 9.972, 9.03], [2.516, 6.431, 10.659], [9.971, 3.218, 12.792], [4.622, 3.616, 15.536], [9.312, 0.175, 5.754], [1.892, 4.567, 14.298], [9.17, 2.728, 14.12], [4.781, 9.864, 13.787], [3.102, 7.544, 6.202], [2.323, 5.729, 12.088], [3.141, 8.239, 14.779], [2.706, 9.441, 12.288], [6.284, 9.481, 9.709], [1.811, 4.486, 15.916], [1.264, 10.405, 10.12], [10.322, 1.66, 9.087], [6.42, 5.716, 9.297], [6.051, 4.023, 12.946], [1.259, 4.335, 5.793], [4.125, 8.691, 8.337], [4.093, 6.461, 10.334], [7.865, 5.227, 7.009], [2.407, 1.551, 6.069], [6.291, 6.988, 11.745], [1.179, 5.572, 13.208], [0.943, 5.465, 8.216], [9.067, 4.085, 7.088], [7.767, 9.148, 9.053], [6.474, 1.043, 18.41], [0.387, 9.993, 7.619], [9.207, 9.37, 13.288], [2.269, 0.278, 14.44], [1.448, 0.438, 5.373], [9.077, 2.786, 11.507], [5.661, 3.232, 19.389], [7.754, 7.709, 8.307], [10.358, 4.785, 12.714], [8.077, 10.421, 8.074], [5.616, 5.935, 10.728], [10.024, 3.102, 17.278], [0.643, 8.482, 5.436], [5.111, 9.277, 5.997], [0.287, 9.986, 5.995], [4.492, 8.036, 6.88], [2.027, 2.975, 5.336], [0.948, 0.635, 8.62], [1.867, 4.512, 7.296], [0.814, 2.264, 12.692], [8.513, 9.793, 22.382], [8.477, 3.172, 20.284], [4.632, 9.786, 23.868], [4.022, 9.985, 16.592], [9.927, 0.595, 19.624], [3.307, 4.33, 16.54], [5.658, 4.554, 16.533], [6.786, 4.791, 20.063], [5.47, 6.122, 19.4], [5.397, 8.946, 15.677], [0.678, 1.031, 23.479], [9.819, 6.689, 17.296], [7.398, 1.044, 22.099], [6.201, 7.168, 14.99], [8.509, 6.054, 15.959], [5.93, 1.039, 23.492], [4.7, 0.931, 19.698], [3.27, 6.277, 22.388], [3.448, 9.785, 20.276], [1.823, 9.779, 23.906], [8.393, 9.963, 20.163], [4.632, 6.28, 23.87], [3.088, 6.51, 20.347], [1.825, 6.276, 23.907], [6.972, 10.061, 16.041], [7.078, 6.292, 23.92], [1.827, 2.778, 23.906], [1.495, 4.343, 19.446], [4.682, 4.536, 21.904], [0.68, 8.03, 23.483], [4.678, 1.034, 21.907], [0.679, 4.529, 23.482], [6.666, 2.896, 17.594], [5.679, 8.018, 17.497], [4.635, 2.788, 23.861], [7.439, 4.724, 18.178], [6.798, 6.278, 16.856], [7.327, 9.585, 18.325], [9.871, 4.653, 17.747], [2.89, 1.018, 16.547], [3.39, 2.553, 20.382], [9.998, 4.552, 19.803], [9.925, 1.043, 21.895], [0.762, 9.763, 19.724], [9.93, 8.038, 21.899], [4.682, 8.029, 21.91], [9.882, 9.793, 23.853], [5.929, 4.539, 23.494], [8.516, 6.292, 22.388], [2.85, 8.02, 18.381], [7.4, 8.041, 22.102], [7.078, 2.79, 23.914], [7.075, 9.79, 23.912], [5.795, 9.531, 19.645], [1.541, 7.955, 19.834], [0.198, 6.664, 19.186], [2.152, 1.029, 22.091], [9.884, 6.287, 23.861], [10.371, 2.419, 18.705], [8.514, 2.793, 22.384], [3.268, 9.78, 22.389], [0.336, 8.282, 16.464], [4.528, 7.962, 19.467], [8.849, 9.354, 10.204], [9.927, 4.541, 21.898], [2.156, 8.028, 22.098], [7.4, 4.546, 22.104], [2.152, 4.528, 22.093], [6.436, 2.403, 12.938], [9.886, 2.789, 23.855], [5.931, 8.036, 23.497], [3.268, 2.781, 22.384], [3.451, 4.309, 19.248], [1.068, 0.6, 16.958], [7.309, 4.926, 13.384], [2.383, 2.003, 13.559], [8.181, 7.707, 17.902], [10.272, 10.024, 16.417], [7.17, 6.754, 13.378], [3.769, 1.807, 18.105], [8.472, 5.924, 20.318], [9.462, 0.847, 10.848], [5.759, 2.321, 15.821], [1.599, 7.493, 15.397], [3.357, 2.446, 15.103], [7.729, 1.374, 14.723], [0.812, 3.238, 16.262], [9.576, 10.136, 14.707], [8.579, 2.531, 16.735], [5.28, 0.677, 11.93], [0.068, 9.514, 12.251], [0.829, 7.004, 13.824], [9.136, 10.444, 17.799], [5.51, 4.463, 11.459]]}, "structure_after_r2SCAN": {"cell_angstrom": [10.5, 10.5, 29.0], "elements": "Si O O O O Si O Si O O O O O O O O Si O O O O Si Si O Si Si Si Si O O O O O O O O O Si O O O Si Si O O O Si O Si Si Si Si O O Si O O O O O O O Si Si O O Si Si O Si O O Hf O O O Hf O O Hf O Hf Hf Hf O O O Hf Hf Hf O O O O O O O O O O O Hf O Hf Hf O O O Hf Hf O Hf O Hf O O O O O Hf Hf O O O O O Hf O O O O Hf Hf O Hf O O O O O O O Hf Hf Ce O O Ga O Ga Ga O O Ce O Ga O Ce O O O Ce O O O O", "tags": "1111100110011010000000000111011101111111110010011001101101101011000000012121111111212112121212121221222211211111112122222122211122122111222212221111111111111111111111", "positions_angstrom": [[1.402, 9.313, 11.345], [1.202, 6.025, 16.261], [8.17, 0.16, 12.71], [1.731, 7.88, 10.724], [4.099, 0.196, 10.224], [8.188, 0.898, 6.728], [1.486, 5.811, 5.08], [3.102, 9.771, 13.86], [1.706, 5.627, 9.59], [5.612, 6.841, 7.076], [10.018, 4.666, 8.339], [3.626, 2.015, 12.322], [4.844, 4.432, 14.084], [2.063, 1.444, 7.7], [8.536, 8.077, 13.476], [3.98, 1.221, 5.751], [5.26, 0.381, 6.322], [0.76, 6.857, 7.395], [5.217, 0.581, 7.922], [10.128, 4.132, 5.832], [8.543, 2.496, 7.055], [6.962, 6.324, 7.875], [1.515, 7.2, 5.989], [6.756, 0.891, 5.916], [4.861, 9.972, 9.03], [2.555, 6.467, 10.661], [9.939, 3.281, 12.707], [4.623, 3.765, 15.559], [9.312, 0.175, 5.754], [1.792, 4.491, 14.208], [9.196, 2.911, 14.098], [4.724, 10.08, 13.767], [3.102, 7.544, 6.202], [2.39, 5.663, 12.04], [3.069, 8.423, 14.762], [2.652, 9.64, 12.311], [6.283, 9.48, 9.688], [1.745, 4.558, 15.844], [1.249, 10.403, 10.106], [10.311, 1.657, 9.076], [6.435, 5.754, 9.32], [6.03, 4.168, 12.984], [1.259, 4.335, 5.793], [4.125, 8.691, 8.337], [4.127, 6.562, 10.334], [7.865, 5.227, 7.009], [2.407, 1.551, 6.069], [6.308, 7.074, 11.786], [1.183, 5.564, 13.095], [0.943, 5.465, 8.216], [9.067, 4.085, 7.088], [7.766, 9.145, 9.049], [6.543, 1.122, 18.344], [0.387, 9.993, 7.619], [9.198, 9.497, 13.328], [2.223, 0.483, 14.471], [1.448, 0.438, 5.373], [8.994, 2.792, 11.475], [5.804, 3.319, 19.468], [7.754, 7.709, 8.307], [10.361, 4.835, 12.524], [8.077, 10.421, 8.074], [5.642, 6.034, 10.75], [10.025, 3.224, 17.278], [0.643, 8.482, 5.436], [5.111, 9.277, 5.997], [0.287, 9.986, 5.995], [4.492, 8.036, 6.88], [2.027, 2.975, 5.336], [0.948, 0.635, 8.62], [1.867, 4.512, 7.296], [0.756, 2.297, 12.624], [8.679, 9.969, 22.349], [8.59, 3.361, 20.255], [4.798, 9.962, 23.835], [4.08, 10.184, 16.55], [10.123, 0.72, 19.583], [3.237, 4.467, 16.46], [5.543, 4.676, 16.69], [6.898, 4.932, 20.065], [5.672, 6.317, 19.225], [5.434, 9.117, 15.643], [0.844, 1.207, 23.446], [9.796, 6.813, 17.259], [7.564, 1.22, 22.066], [6.139, 7.284, 15.043], [8.403, 6.182, 16.014], [6.096, 1.215, 23.46], [4.832, 1.106, 19.702], [3.436, 6.453, 22.355], [3.598, 10.006, 20.214], [1.989, 9.955, 23.874], [8.564, 10.128, 20.161], [4.798, 6.456, 23.837], [3.265, 6.666, 20.302], [1.991, 6.452, 23.874], [7.013, 10.266, 15.745], [7.244, 6.468, 23.888], [1.993, 2.954, 23.873], [1.615, 4.519, 19.37], [4.848, 4.712, 21.872], [0.846, 8.206, 23.45], [4.844, 1.21, 21.874], [0.845, 4.705, 23.449], [6.681, 3.017, 17.605], [5.74, 8.303, 17.499], [4.801, 2.964, 23.829], [7.498, 4.801, 18.166], [6.737, 6.433, 17.001], [7.466, 9.716, 18.467], [9.91, 4.781, 17.716], [2.94, 1.185, 16.573], [3.497, 2.711, 20.328], [10.112, 4.719, 19.783], [10.091, 1.219, 21.862], [0.913, 9.871, 19.761], [10.096, 8.214, 21.867], [4.848, 8.205, 21.877], [10.048, 9.969, 23.82], [6.095, 4.715, 23.462], [8.682, 6.468, 22.355], [2.945, 8.185, 18.373], [7.566, 8.217, 22.069], [7.244, 2.966, 23.882], [7.241, 9.966, 23.879], [5.96, 9.68, 19.766], [1.644, 8.044, 19.821], [0.293, 6.81, 19.102], [2.318, 1.205, 22.058], [10.05, 6.463, 23.828], [10.453, 2.56, 18.687], [8.68, 2.969, 22.351], [3.434, 9.956, 22.356], [0.276, 8.374, 16.33], [4.645, 8.151, 19.444], [8.841, 9.351, 10.208], [10.093, 4.717, 21.866], [2.322, 8.204, 22.065], [7.566, 4.722, 22.071], [2.318, 4.704, 22.06], [6.364, 2.53, 12.948], [10.052, 2.965, 23.822], [6.097, 8.212, 23.464], [3.434, 2.957, 22.351], [3.561, 4.422, 19.128], [1.176, 0.619, 17.091], [7.312, 5.031, 13.413], [2.313, 2.217, 13.588], [8.199, 7.829, 17.961], [10.346, 10.16, 16.392], [7.153, 6.859, 13.465], [3.952, 2.078, 18.019], [8.593, 6.077, 20.27], [9.425, 0.858, 10.833], [5.868, 2.539, 15.747], [1.542, 7.575, 15.272], [3.451, 2.544, 15.08], [7.747, 1.546, 14.716], [0.805, 3.282, 16.239], [9.639, 10.326, 14.685], [8.595, 2.636, 16.736], [5.161, 0.9, 11.929], [0.032, 9.565, 12.253], [0.869, 7.009, 13.688], [9.213, 10.578, 17.777], [5.504, 4.568, 11.486]]}, "run_times": ["melt and quench of 2 cells with the learned potential PET-MAD, 64 runs (166 atoms): 2,570 to 5,156 s each on 4 vCPUs (AMD EPYC, Intel Xeon).", "r²SCAN relaxation, 128 runs (166 atoms): 388 to 4,850 s each on 16 vCPUs (AMD EPYC, Intel Xeon).", "HSE06 single point, 4 runs (166 atoms): 879 to 1,239 s each on 16 vCPUs (AMD EPYC, Intel Xeon)."]}